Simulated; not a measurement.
{"formula": "ZrGe2F8", "space_group": "C2/m", "property": "effective masses", "method": {"name": "r²SCAN+rVV10 without spin–orbit coupling or phonons, as the bare bands' conductivity masses, averaged over each edge's carriers at 300 K", "program": "The DFT code and BoltzTraP2 26.3.1", "known_error": "In our tests against HSE06 with spin–orbit coupling, r²SCAN's mean masses were 8% off for the electrons of 12 semiconductors and 13% off for the holes of nine, which were mostly too light."}, "notes": ["The layers lie in the ab plane.", "A carrier's mass is the harmonic mean over directions.", "The distance to the next band is the least at one k-point, among the states within 0.1 eV of the edge.", "Coordinates of k are in the reciprocal axes of the conventional cell.", "The remaining notes are on the crystal's structure and ground state.", "The gap of a halide in r²SCAN+rVV10 is typically 25 to 35% too narrow, by our tests."], "values": {"electron_mass_mₑ": 2.8, "electron_masses_by_direction_mₑ": {"at 7° from [10−1]": 1.2, "at 26° from [101]": 4.5, "along b": 31}, "electron_mass_within_layers_mₑ": 3.0, "electron_density_of_states_mass_mₑ": 7.2, "effective_density_of_conduction_states_at_300_K_per_cm3": 4.9e+20, "conduction_bottom_at": "zone-boundary point k = (0.5, 0.5, −0.5)", "distance_to_the_next_conduction_band_eV": 0.08, "hole_mass_mₑ": 2.4, "hole_masses_by_direction_mₑ": {"along b": 2.1, "at 4° from the normal to the ab plane": 2.4, "at 4° from a": 3.0}, "hole_mass_within_layers_mₑ": 2.5, "hole_density_of_states_mass_mₑ": 4.7, "effective_density_of_valence_states_at_300_K_per_cm3": 2.5e+20, "valence_top_at": "near k = (0.7, 0, −0.35)", "distance_to_the_next_valence_band_eV": 0.43}, "structure": {"cell": {"a": 9.225, "b": 7.263, "c": 5.099, "beta": 104.2}, "sites": [["Zr", "2a", 0, 0, 0], ["Ge", "4i", 0.3564, 0, 0.715], ["F", "4i", 0.1318, 0, 0.7325], ["F", "4i", 0.3838, 0, 0.0834], ["F", "8j", 0.1283, 0.1972, 0.2183]], "relaxed_in": "r²SCAN+rVV10", "starting_structure": "a calculated one from the Alexandria database"}, "ground_state": {"method": "r²SCAN+rVV10", "program": "dft", "energy_above_hull_meV_per_atom": 78, "magnetic_order": "none"}, "run_times": {"this_property": ["r²SCAN+rVV10 single point with band energies, 5 runs (11 atoms, 60 k-points): from 6 s (bands at 97 k-points) to 10 s (bands at 320 k-points) on 16 vCPUs (AMD EPYC), summing to 44 s.", "r²SCAN+rVV10 single point with band energies (11 atoms, 60 k-points, bands at 1 k-point): 11 s on 4 vCPUs (AMD EPYC).", "BoltzTraP2, band interpolation and Boltzmann transport (11 atoms, 5 bands, 623 irreducible k-points): 7 s on 4 vCPUs (AMD EPYC).", "Together these used 13 vCPU-minutes."]}}